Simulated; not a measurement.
{"formula": "ZnCrSF5", "space_group": "P1", "property": "electronic permittivity and Born charges", "method": {"name": "HSE06 perturbation theory, with the ions held, on the structure from r²SCAN+U (U = 1 eV on Cr), in its magnetic order", "program": "dft", "known_error": "In our tests of HSE06 on 15 magnetic insulators, beside four in which it gave no value or didn't finish, the electronic permittivity was typically 6% from the measured one, and no crystal's mean error was much over 10%, except in two compounds of Eu, whose values were 20 and 51% too high."}, "notes": ["The indices and the reflectance, at normal incidence, hold well below the gap and above the vibrations, and the polarisability is by Clausius and Mossotti's relation. A single permittivity is a mean over directions, and the single index and the reflectance follow from the mean electronic permittivity. The principal indices are listed lowest first, and the birefringence is their spread.", "Tensors have x along a and y in the plane of a and b, and a Born tensor is that of the atom at its site's listed position, with a row for each direction of the field. An element's sites are numbered in the structure's order.", "The structure's stability wasn't tested in HSE06.", "The remaining notes are on the crystal's structure and ground state.", "In our tests on five chlorides and bromides, the gap in r²SCAN with a U was up to 1.5 eV too narrow. We have tested no fluoride, whose gap may be several eV too narrow.", "r²SCAN+U can choose the wrong magnetic order, or give one to a crystal that really has none."], "caution": "The crystal's structure or ground state is in some doubt; see the notes after the results.", "values": {"electronic_permittivity": 2.4, "refractive_index": 1.55, "principal_refractive_indices": [1.494, 1.522, 1.628], "birefringence": 0.135, "reflectance_below_the_gap": 0.046, "electronic_polarisability_Å3_per_formula_unit": 9.8, "electronic_permittivity_tensor": [[2.31, 0.05, 0.15], [0.05, 2.38, 0.12], [0.15, 0.12, 2.51]], "born_charges_e": [{"site": "Zn1", "mean": 2.3, "tensor": [[1.75, -0.05, 0.29], [0.06, 2.77, -0.09], [0.42, 0, 2.37]]}, {"site": "Zn2", "mean": 2.03, "tensor": [[2.4, 0.21, -0.16], [0.11, 2.0, 0.32], [0.08, 0.63, 1.7]]}, {"site": "Cr1", "mean": 3.14, "tensor": [[3.17, -0.19, -0.13], [0.14, 3.24, 0.36], [0.5, 0.04, 3.02]]}, {"site": "Cr2", "mean": 3.25, "tensor": [[3.23, 0.17, 0.1], [-0.23, 3.04, 0.11], [0.23, 0.37, 3.5]]}, {"site": "S1", "mean": -0.21, "tensor": [[-0.07, -0.3, -0.27], [-0.14, -0.13, -0.09], [-0.12, -0.39, -0.43]]}, {"site": "S2", "mean": 0.83, "tensor": [[0.7, -0.65, 0.57], [-0.55, 0.28, -0.26], [0.37, -0.74, 1.5]]}, {"site": "F1", "mean": -1.09, "tensor": [[-1.54, 0.18, 0.27], [0.28, -1.07, 0.01], [0.33, -0.11, -0.66]]}, {"site": "F2", "mean": -1.1, "tensor": [[-1.57, 0.84, -0.23], [0.61, -0.75, 0.06], [-0.88, 0.83, -0.99]]}, {"site": "F3", "mean": -1.07, "tensor": [[-1.62, 0.12, 0.72], [0.06, -0.75, -0.02], [0.38, -0.1, -0.85]]}, {"site": "F4", "mean": -1.2, "tensor": [[-1.87, -0.52, -0.04], [-0.48, -0.72, -0.19], [-0.13, -0.21, -1.01]]}, {"site": "F5", "mean": -1.12, "tensor": [[-0.74, 0.08, -0.17], [0.12, -1.27, 0.74], [-0.24, 0.56, -1.34]]}, {"site": "F6", "mean": -1.19, "tensor": [[-0.59, -0.16, -0.29], [-0.13, -1.0, -0.68], [-0.33, -0.76, -1.98]]}, {"site": "F7", "mean": -1.08, "tensor": [[-1.08, 0.15, 0.08], [0.05, -1.55, 0.12], [0.01, 0.09, -0.59]]}, {"site": "F8", "mean": -1.2, "tensor": [[-0.57, -0.16, 0.01], [-0.23, -2.17, 0.11], [0.03, 0.14, -0.85]]}, {"site": "F9", "mean": -1.08, "tensor": [[-0.71, -0.03, -0.29], [0.01, -0.97, -0.69], [-0.2, -0.71, -1.56]]}, {"site": "F10", "mean": -1.22, "tensor": [[-0.89, 0.31, -0.47], [0.31, -0.94, 0.21], [-0.45, 0.35, -1.81]]}]}, "structure": {"cell": {"a": 6.148, "b": 6.894, "c": 7.156, "alpha": 62.41, "beta": 79.26, "gamma": 95.75}, "sites": [["Zn", "1a", 0, 0, 0], ["Zn", "1a", 0.4246, 0.3697, 0.3742], ["Cr", "1a", 0.9195, 0.4895, -0.0137], ["Cr", "1a", 0.9191, 0.4747, 0.4943], ["S", "1a", 0.2342, 0.0715, 0.3584], ["S", "1a", 0.3343, 0.177, 0.0483], ["F", "1a", 0.2426, 0.5816, 0.3863], ["F", "1a", 0.2197, 0.4447, 0.8927], ["F", "1a", 0.6333, 0.5423, 0.0818], ["F", "1a", 0.5989, 0.3447, 0.5787], ["F", "1a", 0.8579, 0.7472, 0.2931], ["F", "1a", 0.8826, 0.5793, 0.7012], ["F", "1a", 0.8085, 0.1845, 0.0739], ["F", "1a", 1.063, 0.7872, -0.1019], ["F", "1a", 0.9484, 0.3821, 0.2781], ["F", "1a", 0.9916, 0.2019, 0.692]], "relaxed_in": "r²SCAN+U (U = 1 eV on Cr)", "starting_structure": "a calculated one from the Alexandria database"}, "ground_state": {"method": "r²SCAN+U", "program": "dft", "energy_above_hull_meV_per_atom": 175, "magnetic_order": "ferrimagnetic"}, "notes_on_the_results": {"notes": ["The remaining notes are on the crystal's structure and ground state.", "The crystal's relaxation moved far from the starting structure.", "Its opposed Cr moments are equal, as in an antiferromagnet, and it counts as ferrimagnetic only because no symmetry relates their sites."]}, "run_times": {"this_property": ["HSE06 single point (16 atoms, 3×3×3 k-mesh, spin-polarised): 48 s on 16 vCPUs (AMD EPYC).", "HSE06 DFPT permittivity and Born charges with their ground state (16 atoms, 3×3×3 k-mesh, further k-points of its own for the field's response, spin-polarised): 4.3 min on 32 vCPUs (AMD EPYC).", "Together these used 2.5 vCPU-hours."]}}